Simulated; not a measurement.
{"formula": "HfZr3Sb2", "space_group": "P-4m2", "property": "relaxed structure and formation energy", "method": {"name": "r²SCAN", "program": "dft", "known_error": "On compounds other than oxides and halides in our tests, it missed measured formation enthalpies by 0.06 eV per atom and volumes by 1.6% on average. Its competing phases and elements may have used any of our builds. Put on one zero, their energies agreed within 0.13 meV per atom in nine of ten, but about one magnetic run in fifty ended in another state."}, "notes": ["A learned potential took the relaxation's first steps, and DFT finished it. No distortion of lower symmetry was looked for, except any that an order of spins or orbitals brings, so the crystal may be unstable against one.", "The values with spin–orbit coupling rest on a further run, with no atom moved. All the others leave it out.", "The hull is built from a list of measured and predicted phases of these elements, in the same method. Most of those were relaxed by a learned potential and then loosely by DFT, which in a few left the potential's cell as it was.", "In our tests the cohesive energies of 22 transition metals missed by 0.4 eV per atom on average, and a compound carries its elements' errors in proportion.", "The states at the Fermi level are averaged over about 0.1 eV.", "A label such as Zr1 counts that element's sites, in the structure's order.", "The formation energy is relative to hcp Hf, ω-Zr (lower in r²SCAN than its usual form) and rhombohedral Sb.", "Our list of phases has no other structure of this formula, so none was compared."], "values": {"formation_energy_eV_per_atom": -0.684, "energy_above_hull_meV_per_atom": 14, "cohesive_energy_eV_per_atom": 5.44, "band_gap_eV": 0.0, "states_at_fermi_level_per_eV_per_atom": 0.59, "unenhanced_sommerfeld_coefficient_mJ_per_K2_per_mol_of_atoms": 1.4, "density_g_per_cm3": 8.57, "volume_Å3_per_atom": 22.48, "magnetic_order": "none", "formation_energy_with_spin_orbit_eV_per_atom": -0.683, "band_gap_with_spin_orbit_eV": 0.0, "states_at_fermi_level_with_spin_orbit_per_eV_per_atom": 0.59, "dimensions_of_bonding": 3, "is_polar": false, "nearest_neighbours_Å": {"Hf–Zr": 2.89, "Zr–Sb": 2.94}, "neighbours": {"Hf": "8 Zr (4 at 2.89 and 4 at 3.59 Å) and 4 Sb at 2.99 Å", "Zr1": "4 Hf at 2.89 Å, 4 Sb at 2.99 Å and 4 Zr at 3.59 Å", "Zr2": "5 Sb (1 at 2.94 and 4 at 2.99 Å), 2 Hf at 3.59 Å and 6 Zr (2 at 3.59 and 4 at 3.62 Å)", "Sb": "7 Zr (1 at 2.94 and 6 at 2.99 Å) and 2 Hf at 2.99 Å"}, "lowest_mixture_of_other_formulas": [{"formula": "Zr2Sb", "space_group": "I4/mmm", "share_of_atoms": 0.542, "formation_energy_eV_per_atom": -0.745, "structure_is_from": "the Materials Project"}, {"formula": "Zr10Sb7", "space_group": "P-31m", "share_of_atoms": 0.236, "formation_energy_eV_per_atom": -0.831, "structure_is_from": "our own calculations"}, {"formula": "Hf3Sb", "space_group": "I-4", "share_of_atoms": 0.222, "formation_energy_eV_per_atom": -0.439, "structure_is_from": "the Materials Project"}], "energy_above_that_mixture_meV_per_atom": 14}, "structure": {"cell": {"a": 4.086, "c": 8.079}, "sites": [["Hf", "1a", 0, 0, 0], ["Zr", "1b", 0.5, 0.5, 0], ["Zr", "2g", 0, 0.5, 0.3649], ["Sb", "2g", 0, 0.5, 0.7293]], "relaxed_in": "r²SCAN", "before_relaxation": {"source": "a calculated one from the Alexandria database", "space_group": "P-4m2", "cell": {"a": 4.095, "c": 8.105}, "sites": [["Hf", "1a", 0, 0, 0], ["Zr", "1b", 0.5, 0.5, 0], ["Zr", "2g", 0, 0.5, 0.3642], ["Sb", "2g", 0, 0.5, 0.7287]]}}, "notes_on_the_results": {"notes": ["The relaxed crystal is itself among the listed phases, one from Alexandria.", "No lower state came from starting with parallel or opposed spins. The first, coarse run had moments, which died in the relaxation."]}, "run_times": {"relaxation_and_ground_state": ["The learned potential PET-MAD, first guess at the structure, which DFT may not use (6 atoms): 14 s on 4 vCPUs (AMD EPYC).", "r²SCAN single point, 11 runs: from 9 s (6 atoms, 216 k-points, light settings) to 33 s (12 atoms, 144 k-points, spin-polarised, light settings) on 4 vCPUs (AMD EPYC), summing to 3.2 min.", "r²SCAN single point (12 atoms, 108 k-points, spin-polarised, light settings): 15 s on 16 vCPUs (AMD EPYC).", "r²SCAN relaxation, 2 runs (6 atoms, 294 k-points, spin-polarised, 6 steps): 16 to 18 s each on 16 vCPUs (AMD EPYC).", "r²SCAN single point with band energies (6 atoms, 384 k-points, bands at 160 k-points): 22 s on 4 vCPUs (AMD EPYC).", "r²SCAN single point with density of states (6 atoms, 128 k-points, 1,024-point k-mesh for the density of states): 18 s on 4 vCPUs (AMD EPYC).", "r²SCAN+SOC single point with density of states (6 atoms, 128 k-points, 1,024-point k-mesh for the density of states): 23 s on 16 vCPUs (AMD EPYC).", "Together these used 36 vCPU-minutes."]}}